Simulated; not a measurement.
{"property": "adsorption energy", "adsorbate": "CoCp2", "adsorbate_name": "bis(cyclopentadienyl)cobalt", "adsorbate_formula": "C10H10Co", "surface": "α-quartz SiO₂(0001) with 9.7 geminal silanols per nm²", "series": ["Adsorption of compounds of Co on α-quartz SiO₂(0001) with 9.7 geminal silanols per nm², changing the ligands", "Adsorption of the compounds MCp2 on α-quartz SiO₂(0001) with 9.7 geminal silanols per nm², changing the central atom M", "Adsorption of CoCp2 on hydroxylated SiO₂, changing its form and face"], "definition": "The energy of the slab with one adsorbate, less those of the relaxed clean slab and the free adsorbate, so that a negative one means binding. It has no zero-point, thermal or spin–orbit term.", "method": "Plane-wave PAW DFT, with a dipole correction and Gaussian smearing of 0.01 eV, extrapolated to none. r²SCAN+rVV10 relaxed the slabs at a cutoff of 570 eV with the Γ point. rev-vdW-DF2, RPBE-D3, HSE06-D3 and ωB97M-V are self-consistent single points on those structures, at 510 eV (570 for ωB97M-V). D3 is the dftd3 library's, with zero damping for RPBE and Becke–Johnson damping for HSE06. The free adsorbate is in a box, at Γ, relaxed from a conformer that the learned potential OrbMol chose. The DFT code's cutoffs are the middle of a smooth edge, and its single points have its search for lower electronic states. Its runs with the adsorbate are spin-polarised, with the total moment held.", "slab": "The slab was cut from the bulk crystal, with five planes of Si. Its lowest layers are held at the bulk's places, and their cut bonds are capped with OH. Its top was annealed with the learned potential PET-MAD-S 1.6, and r²SCAN+rVV10 then chose among several forms. Its cell has 35 Si, 84 O and 28 H, and one adsorbate on one side, which is 0.70 per nm².", "search": "The learned potential PET-MAD with D3 and another learned potential proposed poses from 240 starts and 48 further moves. DFT took a few steps in 15 trials, and went on to relax 4. The search was for the whole molecule, and didn't look for its reactions, whose products may lie much lower. A further search with PET-MAD, from 80 more starts, let the molecule's ligands slip on its metal, and DFT's trials include its best whole poses. Starts were put in contact, so a barrier may lie between the gas and a structure here.", "known_errors": "Against 14 measured energies of small molecules on hydroxylated silica, r²SCAN+rVV10 failed our check. It missed them by 0.51 eV on average (95% of their mean), mostly binding too strongly, and changes between like cases by 0.30 eV (326%). The other methods' errors in the energies were 83% in rev-vdW-DF2, 78% in RPBE-D3, 101% in HSE06-D3 and 93% in ωB97M-V. All but one of those cases set a powder against the best site of a small patch of glass, which has deep hollows and strained Si. They leave out additions across a Si–O bond, by a rule made after the first results. On quartz, the one crystal, r²SCAN+rVV10's error was 5%. None of those adsorbates had Co. In 76 adsorptions of molecules on silicon and, less often, its oxide and nitride, mostly weak ones, the mean differences from our values corrected to CCSD(T) were 8% (0.05 eV) for r²SCAN+rVV10, 10% for rev-vdW-DF2, 12% for ωB97M-V, 15% for RPBE-D3 and 17% for HSE06-D3. In 70 random cases, two searches that were at least as thorough as this one differed by over 0.05 eV in five (by up to 1.2 eV, or about 50%), and in a sixth only one of them found a minimum with the molecule whole. So a lower structure is missed in a few per cent or more. In 25 cases, 1.3 to 2 times the area moved the energy by 0.02 eV on average (1%), and 0.19 at most. In 27 cases on nine crystalline faces, a slab half as thick again moved it by 0.01 eV on average (1%) and 0.08 at most, but on rutile TiO₂(110) the thickness moved it by up to 0.3 eV (12%).", "adsorption_energy_eV": {"r²SCAN+rVV10": -0.51, "rev-vdW-DF2": -0.39, "RPBE-D3": -0.41, "HSE06-D3": -0.47, "ωB97M-V": -0.52}, "agreement": "The 5 functionals agree on the sign. They span 0.13 eV, or 25% of r²SCAN+rVV10's value.", "log10_of_the_desorption_rate_per_s": {"about": "Only an estimate, which takes the binding energy for the barrier. Its prefactor of 1e16 per second is assumed, and could be off by two or three powers of ten. Each 0.1 eV of error in the energy is about another, and r²SCAN+rVV10 mostly binds too strongly, so the true rate is probably higher, and may lie outside the range. A reaction may come first.", "150 °C": {"r²SCAN+rVV10": 10, "range_over_the_functionals": [10, 11]}, "300 °C": {"r²SCAN+rVV10": 12, "range_over_the_functionals": [11, 13]}}, "in_r²SCAN+rVV10": {"geometry": {"about": "A bond here is a distance within 0.4 Å of the sum of two covalent radii, or 0.3 Å with H.", "binding": "No atom of it is within bonding distance of the surface, and it has no ordinary hydrogen bond.", "pair_that_comes_nearest_to_a_bond_ang": {"adsorbate Co to surface H": 2.64}, "height_of_its_lowest_C_over_the_outermost_O_ang": 2.07, "its_most_changed_bonds_free_and_adsorbed_ang": {"Co–C": [[2.066, 2.131], [2.065, 2.129], [2.123, 2.081], [2.123, 2.086]], "C–C": [[1.436, 1.407], [1.436, 1.408], [1.405, 1.432], [1.405, 1.429]]}, "largest_move_in_the_slab_but_for_H_ang": {"O": 0.31}, "shortest_distance_to_its_periodic_images_ang": 7.54}, "parts_of_the_energy_eV": {"straining_the_slab": 0.17, "straining_the_adsorbate": 0.02, "joining_the_two_in_those_shapes": -0.7}, "rVV10's_term_within_the_whole_eV": -0.39, "bader_charges_e": {"net_on_the_adsorbate's_atoms": 0.04}, "dipole_of_the_free_adsorbate_debye": 0.04, "shift_of_the_vacuum_level_on_adsorption_eV": -0.42, "moments_muB": {"free_adsorbate": 1.0, "clean_slab": 0.0, "slab_with_the_adsorbate": 1.0, "of_which_on_the_adsorbate_by_hirshfeld": 0.97}, "other_relaxed_structures": [{"binding": "No atom of it is within bonding distance of the surface, and it has no ordinary hydrogen bond.", "energy_from_the_same_zero_eV": -0.45}], "structure": {"about": "In Å, from the slab's nearest atom, with z along the outward normal.", "cell_ang": [[12.878, 0.0, 0.0], [-6.439, 11.153, 0.0], [0.0, 0.0, 30.0]], "adsorbate": ["Co -1.01 -0.19 2.43", "C -0.23 1.72 2.18", "C -0.66 1.54 3.54", "C -2.04 1.29 3.54", "C -2.47 1.25 2.18", "C -1.37 1.61 1.34", "H 0.78 1.94 1.86", "H -0.01 1.58 4.41", "H -2.65 1.08 4.41", "H -3.47 1.04 1.83", "H -1.39 1.71 0.27", "C 0.02 -1.73 3.38", "C -1.36 -2.01 3.45", "C -1.86 -2.04 2.12", "C -0.76 -1.92 1.21", "C 0.39 -1.67 1.99", "H 0.69 -1.59 4.22", "H -1.95 -2.09 4.35", "H -2.89 -2.20 1.82", "H -0.83 -1.96 0.14", "H 1.39 -1.49 1.62"], "nearest_atoms_of_the_slab": ["H 0.00 0.00 0.00", "H 0.82 1.98 -0.83", "O -1.18 -2.96 -2.21", "O -2.09 1.76 -2.23", "O 0.65 0.31 -0.66", "H -3.20 -1.27 -0.91", "O -3.39 -3.07 -0.73", "O 2.05 -1.97 -1.01", "O -2.76 -0.41 -1.07", "H 1.65 -2.85 -0.87", "O -4.27 1.83 -0.76", "Si -3.38 0.89 -1.77", "O 1.17 2.88 -1.00", "Si -2.41 -3.90 -1.75", "Si 1.36 -0.69 -1.72", "H 0.34 -4.75 -0.73", "H -4.34 -3.28 -0.79", "H -5.23 1.65 -0.77", "H -1.49 4.79 -0.71", "H -3.90 3.56 -0.85", "O 0.35 -1.02 -2.94", "O 1.30 -4.56 -0.74", "O -1.65 -5.15 -1.06", "H 4.03 -1.61 -0.74", "O -0.54 5.00 -0.72", "Si 0.38 4.10 -1.73", "Si -0.70 -2.12 -3.50", "O -3.49 4.43 -1.03"]}}, "orbital_levels_from_the_vacuum_eV": {"about": "A thin slab's edges differ from a thick crystal's, and may be those of either face. An empty level within 1.2 eV of the vacuum is left out.", "r²SCAN+rVV10": {"clean_slab_over_the_whole_zone": {"highest_filled": -8.37, "lowest_empty": -1.91}, "free_adsorbate": {"highest_filled": -3.04, "lowest_empty": -2.17}, "with_the_adsorbate_on_the_mesh": {"highest_filled": -3.23, "lowest_empty": -2.31, "shares_of_those_on_the_adsorbate": [0.99, 0.99]}}, "HSE06": {"clean_slab_over_the_whole_zone": {"highest_filled": -9.29, "lowest_empty": -1.64}, "free_adsorbate": {"highest_filled": -3.93, "lowest_empty": -1.5}, "with_the_adsorbate_on_the_mesh": {"highest_filled": -4.08, "lowest_empty": -1.63, "shares_of_those_on_the_adsorbate": [0.99, 0.99]}}}, "runs_below": "They are those on the slab with its adsorbate, and any that ran out of memory. The references' had like inputs, and are left out with their warnings. The first steps were stopped after six on purpose, which the DFT code can call a failure.", "run_times": ["relaxations with a learned potential, and not DFT (168 atoms): 44 s on one shared H100.", "search for poses with the learned potential PET-MAD-S 1.6.0 and D3, 2 runs (168 atoms): 1,982 to 3,166 s each on 16 vCPUs (AMD EPYC).", "r²SCAN+rVV10 first steps from several poses in the DFT code, 4 runs (168 atoms): 401 to 954 s each on 8 vCPUs (AMD EPYC).", "r²SCAN+rVV10 relaxation, 6 runs (168 atoms): 639 to 2,649 s each on 8 vCPUs (AMD EPYC, Intel Xeon).", "r²SCAN+rVV10 single point, 2 runs (168 atoms): 164 to 414 s each on 8 vCPUs (AMD EPYC).", "rev-vdW-DF2 and RPBE single points (168 atoms): 132 s on 8 vCPUs (AMD EPYC).", "HSE06 single point (168 atoms): 35 s on one H200.", "ωB97M-V single point (168 atoms): 72 s on one H200."]}